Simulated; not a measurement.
{"formula": "Cu10Sb3", "space_group": "P6_3/m", "property": "electric field gradients and quadrupole couplings", "method": {"name": "r²SCAN", "program": "dft", "known_error": "In our tests on 74 crystals, 83 quadrupole couplings of various elements lay typically 10% from the measured ones, and within 25% four times in five, though small ones can be far off."}, "notes": ["The gradients are for atoms at rest. Vzz is the tensor's principal value of largest size. A coupling is the size of eQVzz/h, for the isotope's tabulated quadrupole moment Q (Stone, IAEA, INDC(NDS)-0833, 2021). A site's number counts its element's sites in the structure's order.", "Spin–orbit coupling is left out, which can move the gradients at and beside Sb. In our tests it moved some heavy elements' by next to nothing, and Bi's in Bi₂Se₃ by over half."], "caution": "Some of these results are doubtful; see the notes after them.", "values": {"sites": {"Cu1": {"Vzz_1e21_V_per_m2": -3.41, "asymmetry": 0.0, "Vzz_axis": "along c", "isotope": "63Cu", "quadrupole_coupling_size_MHz": 18.1, "highest_NQR_line_MHz": 9.07}, "Cu2": {"Vzz_1e21_V_per_m2": 1.59, "asymmetry": 0.12, "Vzz_axis": "at right angles to c", "isotope": "63Cu", "quadrupole_coupling_size_MHz": 8.44, "highest_NQR_line_MHz": 4.23}, "Cu3": {"Vzz_1e21_V_per_m2": -0.79, "asymmetry": 0.31, "Vzz_axis": "along c", "isotope": "63Cu", "quadrupole_coupling_size_MHz": 4.2, "highest_NQR_line_MHz": 2.14}, "Cu4": {"Vzz_1e21_V_per_m2": -1.65, "asymmetry": 0.42, "Vzz_axis": "at right angles to c", "isotope": "63Cu", "quadrupole_coupling_size_MHz": 8.77, "highest_NQR_line_MHz": 4.51}, "Sb": {"Vzz_1e21_V_per_m2": 4.49, "asymmetry": 0.8, "isotope": "121Sb", "quadrupole_coupling_size_MHz": 59.0, "highest_NQR_line_MHz": 16.1}}}, "structure": {"cell": {"a": 10.01, "c": 4.256}, "sites": [["Cu", "2c", "1/3", "2/3", 0.25], ["Cu", "6h", 0.0233, 0.4414, 0.25], ["Cu", "6h", 0.1652, 0.0492, 0.25], ["Cu", "6h", 0.5046, 0.2954, 0.25], ["Sb", "6h", 0.1067, 0.7432, 0.25]], "relaxed_in": "r²SCAN", "starting_structure": "a calculated one from the Materials Project"}, "ground_state": {"method": "r²SCAN", "program": "dft", "energy_above_hull_meV_per_atom": 86, "magnetic_order": "none"}, "notes_on_the_results": {"notes": ["At Cu2, a coarser mesh of k-points changes the gradient by 7%.", "By Löwdin's projections, Cu1's d orbitals hold 9.80 electrons, and dxy + dx²−y² − (dxz + dyz)/2 − dz² is 0.00, with z along the axis of Vzz; Cu2's d orbitals hold 9.80 electrons, and dxy + dx²−y² − (dxz + dyz)/2 − dz² is +0.01, with z along the axis of Vzz; Cu4's d orbitals hold 9.80 electrons, and dxy + dx²−y² − (dxz + dyz)/2 − dz² is −0.01, with z along the axis of Vzz. These counts move charge from anions to cations, so they compare only between sites with like neighbours, and to about 0.03 electron. A positive imbalance makes Vzz more positive, but uneven p orbitals, which aren't counted, often outweigh it.", "At Sb, a coarser mesh of k-points may change the gradient by up to a quarter, or by 0.04 × 10²¹ V/m² where it is small."]}, "run_times": {"this_property": ["r²SCAN single point with electric field gradients, 2 runs (26 atoms): 14 s (160 k-points) and 24 s (300 k-points) on 16 vCPUs (AMD EPYC).", "r²SCAN single point (26 atoms, 300 k-points): 38 s on 16 vCPUs (AMD EPYC).", "Together these used 20 vCPU-minutes."]}}